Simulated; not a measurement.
{"formula": "Y10Mn13C18", "space_group": "I-43m", "property": "a calculation that gave no result", "of": {"calculation": "the vibrations' shifts with pressure"}, "method": {"name": "the vibrations' shifts with pressure, for the crystal as relaxed in r²SCAN", "program": "dft"}, "notes": ["The remaining notes are on the crystal's structure and ground state.", "A non-collinear magnetic order, of which none was calculated, may be lower.", "r²SCAN can give a metal moments that are too large, or that the real one lacks, and can choose the wrong order."], "caution": "The crystal's structure or ground state is in some doubt; see the notes after the results.", "structure": {"cell": {"a": 10.17}, "sites": [["Y", "8c", 0.2053, 0.2053, 0.2053], ["Y", "12d", 0.25, 0.5, 0], ["Mn", "2a", 0, 0, 0], ["Mn", "24g", 0.0782, 0.0782, 0.7377], ["C", "12e", 0.4317, 0, 0], ["C", "24g", 0.2428, 0.2428, 0.4613]], "relaxed_in": "r²SCAN", "starting_structure": "a calculated one from the Materials Project"}, "ground_state": {"method": "r²SCAN", "program": "dft", "energy_above_hull_meV_per_atom": 0, "magnetic_order": "ferrimagnetic", "kind_of_order_is_decided_in_this_method": false}, "notes_on_the_results": {"notes": ["It was stopped before it finished.", "The remaining notes are on the crystal's structure and ground state.", "The magnetic order is undecided, since most of the net moment is that of Mn spins, alone or in chains or layers, on which the other spins' couplings largely cancel, and no order was obtained that differs only in that these alternate.", "In its magnetic order, a distortion shifts atoms by up to 0.06 Å, which is averaged out in the structure that is given."]}, "run_times": {"this_calculation": ["r²SCAN relaxation in a fixed cell, 5 runs (41 atoms, 6×6×6 k-mesh, spin-polarised): from 2.3 min (1 step) to 8.2 min (6 steps) on 16 vCPUs (AMD EPYC), summing to 27 min.", "r²SCAN finite-difference Γ-point phonons with their ground state, unfinished (41 atoms, 6×6×6 k-mesh, spin-polarised): 13 h on 16 vCPUs (Intel Xeon).", "Together these used 217 vCPU-hours."]}}